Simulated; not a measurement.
{"formula": "Li2CdNpF8", "space_group": "I-4", "property": "Bader charges", "method": {"name": "r²SCAN+U (U = 1 eV on Np), with Bader's analysis of the density", "program": "our DFT code", "known_error": "In our tests on over 100 crystals, our DFT code's and VASP's mean charges of an element differed by 0.01 e in the median, and by about 0.3 e at most, in perchlorates, where our DFT code's match a calculation with all the electrons."}, "notes": ["A Bader charge is not an oxidation state: in a salt it's usually smaller, and in an alloy it also counts how the atoms share the space.", "Our own script averages the atoms' charges, and gives any maximum of the density on a bond between two like atoms of a non-metal or metalloid to those atoms.", "The values leave out spin–orbit coupling.", "The remaining notes are on the crystal's structure and ground state.", "The ground state's moments on neptunium are the spins alone, without the orbital moments that spin–orbit coupling brings. The real moments on neptunium, and their order, may be quite different, or they may vanish.", "With spin–orbit coupling a gap in r²SCAN+U is usually too narrow, so it needn't be nearer the real one than the gap without.", "r²SCAN+U can choose the wrong magnetic order, or give one to a crystal that really has none."], "caution": "The crystal's structure or ground state is in some doubt; see the notes after the results.", "structure": {"cell": {"a": 5.184, "c": 10.91}, "sites": [["Li", "2a", 0, 0, 0], ["Li", "2c", 0, 0.5, 0.25], ["Cd", "2b", 0, 0, 0.5], ["Np", "2d", 0, 0.5, 0.75], ["F", "8g", 0.1652, 0.27, 0.9115], ["F", "8g", 0.1709, 0.7738, 0.3329]], "relaxed_in": "r²SCAN+U (U = 1 eV on Np)", "starting_structure": "a calculated one from the Alexandria database"}, "values": {"mean_charges_e": {"Li": 0.92, "Cd": 1.55, "Np": 2.87, "F": -0.78}, "mean_basin_volumes_Å3": {"Li": 3.1, "Cd": 13.3, "Np": 15.1, "F": 14.0}}, "ground_state": {"method": "r²SCAN+U", "program": "our DFT code", "energy_above_hull_meV_per_atom": 8, "magnetic_order": "ferromagnetic", "kind_of_order_is_decided_in_this_method": false}, "notes_on_the_results": {"notes": ["The remaining notes are on the crystal's structure and ground state.", "The magnetic order is undecided, since the lowest states are too close to rank with confidence."]}, "run_times": {"this_property": ["Our DFT code, r²SCAN+U single point with Bader charges (12 atoms, 256 k-points, spin-polarised): 2.3 min on 4 vCPUs (Intel Xeon)."]}}